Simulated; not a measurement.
{"formula": "Ca3Pd7Ag2", "space_group": "R-3m", "property": "Bader charges", "method": {"name": "r²SCAN, with Bader's analysis of the density", "program": "our DFT code", "known_error": "In our tests on over 100 crystals, our DFT code's and VASP's mean charges of an element differed by 0.01 e in the median, and by about 0.3 e at most, in perchlorates, where our DFT code's match a calculation with all the electrons."}, "notes": ["Sites are numbered by element in the order of the structure's list, and are given only where an element's atoms differ by 0.05 e or more.", "A Bader charge is not an oxidation state: in a salt it's usually smaller, and in an alloy it also counts how the atoms share the space.", "Our own script averages the atoms' charges, and gives any maximum of the density on a bond between two like atoms of a non-metal or metalloid to those atoms.", "Electrons between the atoms, as in an electride, count as an atom's unless the density has a maximum there."], "structure": {"cell": {"a": 5.417, "c": 26.658}, "sites": [["Ca", "3a", 0, 0, 0], ["Ca", "6c", 0, 0, 0.1398], ["Pd", "3b", 0, 0, 0.5], ["Pd", "18h", 0.1654, 0.8346, 0.2482], ["Ag", "6c", 0, 0, 0.3335]], "relaxed_in": "r²SCAN", "starting_structure": "a calculated one from the Alexandria database"}, "values": {"mean_charges_e": {"Ca": 1.42, "Pd": -0.56, "Ag": -0.17}, "charges_of_unlike_sites_e": {"Ca1": 1.47, "Ca2": 1.4, "Pd1": -0.61, "Pd2": -0.55}, "mean_basin_volumes_Å3": {"Ca": 13.9, "Pd": 20.9, "Ag": 19.1}}, "ground_state": {"method": "r²SCAN", "program": "our DFT code", "energy_above_hull_meV_per_atom": 9, "magnetic_order": "none"}, "run_times": {"this_property": ["Our DFT code, r²SCAN single point with Bader charges (12 atoms, 500 k-points): 36 s on 4 vCPUs (AMD EPYC)."]}}